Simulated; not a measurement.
{"formula": "Sr2BiFeO6", "space_group": "Fm-3m", "property": "magnetic ground state among collinear orders", "method": {"name": "r²SCAN+U (U = 2.5 eV on Fe)", "program": "dft", "known_error": "On oxides and halides with a U in our tests, it told rightly whether a magnet has a net moment or is an antiferromagnet in 158 of 184, missed measured ordered moments by 0.3 μB on average, and gave an order to 10 of 11 that really have none. Its competing phases and elements may have used any of our builds. Put on one zero, their energies agreed within 0.13 meV per atom in nine of ten, but about one magnetic run in fifty ended in another state."}, "notes": ["The moments are spins alone, and a site's is that within a sphere whose radius is about 0.4 of its atom's shortest bond.", "The values with spin–orbit coupling rest on a further run, with no atom moved and the spins started along c. All the others leave it out.", "In our tests on oxides, the gap in r²SCAN with a U missed measured ones by 0.5 eV on average, and was about as often too wide as too narrow."], "caution": "Some of these results are doubtful; see the notes after them.", "values": {"magnetic_order": "antiferromagnetic", "kind_of_order_is_decided_in_this_method": true, "net_moment_μB_per_formula_unit": 0.0, "site_moments_μB": {"Fe": [3.91, -3.91], "O": [0.06, -0.06, 0.02, -0.02]}, "with_spin_orbit": {"sizes_of_spin_moments_μB": {"Fe": 3.91}}, "without_it_on_the_same_k_points": {"sizes_of_spin_moments_μB": {"Fe": 3.91}}, "list_of_orders": [{"order": "the ground state's order (spins opposed in 2/3 of the Fe–Fe pairs at 5.74 Å)", "energy_meV_per_magnetic_atom": -127}, {"order": "spins opposed in half of the Fe–Fe pairs at 5.74 Å", "energy_meV_per_magnetic_atom": -85}, {"order": "parallel spins", "energy_meV_per_magnetic_atom": 0}, {"order": "no moments", "energy_meV_per_magnetic_atom": 3122}]}, "structure": {"cell": {"a": 8.11}, "sites": [["Sr", "8c", 0.25, 0.25, 0.25], ["Bi", "4a", 0, 0, 0], ["Fe", "4b", 0.5, 0.5, 0.5], ["O", "24e", 0.2556, 0, 0]], "relaxed_in": "r²SCAN+U (U = 2.5 eV on Fe)", "starting_structure": "a calculated one from the Materials Project"}, "ground_state": {"method": "r²SCAN+U", "program": "dft", "energy_above_hull_meV_per_atom": 32}, "notes_on_the_results": {"notes": ["By their coarse meshes of k-points, the list's energies can be several meV off.", "The crystal lies 32 meV per atom above another structure of this formula, one from Alexandria in space group P2_1/c.", "Spins are opposed in 2/3 of the Fe–Fe pairs at 5.73 Å and in none at 8.11 Å. The spins form alternating (100) layers, 4.1 Å apart.", "This is the lowest state found from four collinear starts. The list's distances and energies, per Fe, are from rougher runs with fewer k-points, on the structure relaxed from parallel spins. With the two compared states relaxed and with the full k-points, this state lies 132 meV per Fe below parallel spins. In the list, the state at +3122 is a metal.", "In its magnetic order, a distortion strains the crystal by up to 0.2%, which is averaged out in the structure that is given."]}}